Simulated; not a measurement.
{"formula": "CaIrIn", "space_group": "Pnma", "property": "optical response and colour of a metal", "method": {"name": "r²SCAN", "program": "dft", "known_error": "In our tests on 21 metals, its reflectance near 633 nm missed the measured one by 4 percentage points in the median, but by 19 to 28 in copper, TiN and AuAl₂, and in an earlier test by 38 in VN."}, "notes": ["The spectrum is that of independent particles, without local fields or spin–orbit coupling. The free electrons' damping isn't calculated, but taken as 0.1 eV. The transitions between bands are smeared by 0.1 eV, and their lifetimes, which would smooth peaks and dips, are left out.", "A reflectance is a flat surface's at normal incidence, and the colour is that of its mirror reflection in daylight. They and ε are means over polarisations. The film is free-standing and has that mean ε, and the sunlight is AM1.5G. The sphere is far smaller than the wavelength, and a value for a range is a mean over photon energy.", "The lowest plasmon is taken as the first energy at which ε₁ rises through zero with an ε₂ under 2, or under 5 if that zero is sharp. The strongest peak of energy loss can lie far higher. Over 8 eV ε₁ often grazes zero, so the plasmon can be many eV wide, and another zero could have counted. Its energy hasn't been tested against measurement."], "structure": {"cell": {"a": 7.298, "b": 4.342, "c": 8.257}, "sites": [["Ca", "4c", 0.0242, 0.25, 0.1759], ["Ir", "4c", 0.2768, 0.25, 0.8793], ["In", "4c", 0.1517, 0.25, 0.5687]], "relaxed_in": "r²SCAN", "starting_structure": "a guess, made by putting other elements into another crystal's structure, and relaxing or resizing it with learned potentials"}, "values": {"unscreened_plasma_energy_of_free_electrons_eV": 4.22, "least_unscreened_plasma_energy_over_polarisations_eV": 3.86, "polarisation_of_plasmon_and_onset": "along b", "lowest_plasmon_eV": 11.35, "interband_onset_eV": null, "reflectance_percent": {"450 nm": 57, "550 nm": 59, "633 nm": 57, "650 nm": 58}, "permittivity_at_633_nm": {"ε1": -2.9, "ε2": 20}, "interband_ε2": {"0.5 eV": 34, "0.75 eV": 36, "1 eV": 32, "1.25 eV": 24, "1.5 eV": 23, "2 eV": 20, "3 eV": 11, "5 eV": 4.9}, "plasmonic_quality_−ε1/ε2_at_633_nm": 0.14, "colour_CIELAB": {"L*": 81, "a*": -2, "b*": 0, "C*": 2}, "sunlight_absorbed_by_an_opaque_piece_percent": 40, "daylight_through_a_10_nm_film_percent": 22, "width_of_hyperbolic_range_eV": 0.0, "absorption_of_a_small_sphere_in_water_um2_per_um3": {"400 to 700 nm": 17, "700 to 1350 nm": 5.4}, "mean_interband_ε2_from_800_to_2500_nm": 30}, "ground_state": {"method": "r²SCAN", "program": "dft", "energy_above_hull_meV_per_atom": 39, "magnetic_order": "none"}, "notes_on_the_results": {"notes": ["The free electrons' plasma energy is 4.22 eV (3.9 along a, 4.5 along b and 4.3 along c). The plasmon is given for light polarised along b, where the crystal conducts best. That polarisation's ε₁ first rises through zero at 1.11 eV, but with an ε₂ of 25 that is too damped to count as a plasmon. The lowest zero that is sharp, or has little loss, is the plasmon at 11.35 eV.", "For light polarised along b, the ε₂ of the transitions between bands is already over 1 at 0.3 eV, the lowest energy that is looked at, so no onset is given. A clear window, in which it stays under 1 just above the plasmon, is looked for only where the plasmon lies under 5 eV.", "At 633 nm, depending on the polarisation, it reflects 58% along a, 55% along b and 57% along c, a contrast of 3 points.", "The absorption of a small sphere of it in water has no strong, clear peak between 0.5 and 5 eV, but rises to 88 μm² per μm³ by 5 eV. The sphere's plasmon needs ε₁ near −3.5 and a small ε₂.", "From 5.79 eV to 8 eV, the highest that is looked at, ε₁ is negative for one polarisation and positive for another, and that is the widest of several such stretches. But to count as hyperbolic it has to be larger in size than ε₂ in both, and no such range is 0.05 eV wide. Within that stretch it comes nearest at 6.45 eV, where ε is 0.26 + 4.0i along a, 0.50 + 2.7i along b and −0.51 + 3.0i along c."]}, "run_times": {"this_property": ["r²SCAN single point with independent-particle optics (12 atoms, 224 k-points, 112-point k-mesh for the optics, 198 bands, k·p interpolation between the k-points): 3.0 min on 4 vCPUs (Intel Xeon)."]}}